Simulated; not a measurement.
{"formula": "Sr2ZrVO6", "space_group": "P2_1/c", "property": "band gap and magnetic moments under pressure", "method": {"name": "r²SCAN+U (U = 1 eV on V), from cells of slightly less and more volume with the shape and atoms relaxed, at 0 K", "program": "dft", "known_error": "In our tests of r²SCAN on nine mostly stiff crystals without moments, the gap's dE/d ln V was on average 1.0 eV from the measured one and its dE/dP 7 meV per GPa, though a soft crystal's error per GPa can be many times that, and those tests say nothing of a magnet's slopes."}, "notes": ["The remaining notes are on the crystal's structure and ground state.", "r²SCAN+U can choose the wrong magnetic order, or give one to a crystal that really has none.", "A U can give moments to a compound with one d electron that really has none, as it does the metal SrVO₃, and VO₂, whose ions really pair."], "caution": "Some of these results are doubtful; see the notes after them.", "values": {"gap_slope_with_pressure_meV_per_GPa": -12.3, "gap_slope_with_log_volume_eV": 2.12, "least_direct_gap_slope_with_log_volume_eV": null, "log_moment_slope_with_log_volume": 0.43, "hydrostatic_bulk_modulus_GPa": 172}, "structure": {"cell": {"a": 5.639, "b": 5.61, "c": 9.804, "beta": 125.07}, "sites": [["Sr", "4e", 0.2483, 0.0119, 0.7497], ["Zr", "2a", 0, 0, 0], ["V", "2d", 0.5, 0, 0.5], ["O", "4e", 0.211, 0.2221, 0.4759], ["O", "4e", 0.2631, 0.7429, 0.4775], ["O", "4e", 0.3015, 0.0043, 0.2564]], "relaxed_in": "r²SCAN+U (U = 1 eV on V)", "starting_structure": "a calculated one from the Alexandria database"}, "ground_state": {"method": "r²SCAN+U", "program": "dft", "energy_above_hull_meV_per_atom": 21, "band_gap_eV": 0.77, "magnetic_order": "ferromagnetic"}, "notes_on_the_results": {"notes": ["With 2% less and more volume (steps of 0.02 in ln V), and the shape and atoms relaxed, in the same magnetic order, the pressure changes by +3.58 and −3.28 GPa, which is a bulk modulus of 172 GPa. Each 1% of volume changes a by 0.30%, b by 0.34% and c by 0.35%, and the angles too.", "The r²SCAN+U gap changes by −42 meV when squeezed and by +42 meV when stretched, so dE/d ln V is 2.12 eV and dE/dP is −12.3 meV per GPa.", "The least direct gap changes by −2 meV when squeezed and by +13 meV when stretched. Those make no single slope. The squeezed side alone gives a dE/d ln V of 0.10 eV and the stretched side 0.63, and neither counts as a result.", "The integral of the spin density's size, which is 0.12 μB per atom, changes by −0.85% when squeezed and by +0.86% when stretched, so d ln m/d ln V is 0.43. The net moment doesn't change."]}, "run_times": {"this_property": ["r²SCAN+U relaxation in a fixed cell, 9 runs (20 atoms, 150 k-points, spin-polarised): from 17 s (1 step) to 70 s (6 steps) on 16 vCPUs (AMD EPYC), summing to 7.4 min.", "r²SCAN+U single point with band energies, 3 runs (20 atoms, 150 k-points, spin-polarised): from 18 s (bands at 49 k-points) to 31 s (bands at 61 k-points) on 16 vCPUs (AMD EPYC), summing to 71 s.", "Together these used 2.3 vCPU-hours."]}}